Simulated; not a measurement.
{"formula": "KAlH4P4O14", "space_group": "P-1", "property": "Seebeck coefficient against doping and temperature", "of": {"carriers": "electrons"}, "method": {"name": "Boltzmann equation at a constant relaxation time, on r²SCAN's bands with spin–orbit coupling and without rVV10", "program": "The DFT code and BoltzTraP2 26.3.1", "known_error": "In our only tests with gaps over 1 eV in r²SCAN, on three oxides and TiCoSb, whose gaps reach 2.2 eV, it fell short of all 14 measured coefficients, typically by a third."}, "notes": ["BoltzTraP2 interpolated the bands from 384 k-points that symmetry leaves distinct, and misses further points near the edges by about 1 meV.", "Each mass is that of one parabolic band with as many electrons and the same conductivity or Seebeck coefficient.", "The values without an axis are for grains of all orientations side by side. In so low a symmetry the axes are the conductivity's principal ones, which are found anew at each doping and temperature.", "While one sign of carrier conducts, the coefficient depends on how the relaxation time changes with energy, and not on its length. The second set of values has scattering in proportion to the density of states, which in doped crystals missed measurements by more, nearly always falling short, and sometimes had the wrong sign.", "The highest power factor is sought among the dopings of 10¹⁷ to 10²¹ per cm³ that give the coefficient the carriers' own sign, and leave the Fermi level within 0.5 eV of the gap.", "Doping only moves the Fermi level in the static crystal's bands, which is crude at 10²¹ per cm³. Phonon drag and polarons are left out, and whether the crystal can be so doped or so heated isn't calculated.", "The remaining notes are on the crystal's structure and ground state.", "The gap in r²SCAN+rVV10 is typically 20 to 30% too narrow, by our tests."], "caution": "Some of these results are doubtful; see the notes after them.", "structure": {"cell": {"a": 4.849, "b": 7.377, "c": 7.648, "alpha": 82.54, "beta": 84.25, "gamma": 74.63}, "sites": [["K", "1a", 0, 0, 0], ["Al", "1c", 0, 0.5, 0], ["H", "2i", 0.1224, 0.7878, 0.4156], ["H", "2i", 0.3093, 0.9965, 0.616], ["P", "2i", 0.3156, 0.2368, 0.3175], ["P", "2i", 0.4214, 0.6085, 0.2294], ["O", "2i", 0.1667, 0.2779, 0.1478], ["O", "2i", 0.1638, 0.1614, 0.4794], ["O", "2i", 0.2483, 0.629, 0.0709], ["O", "2i", 0.2644, 0.4111, 0.8129], ["O", "2i", 0.3054, 0.7807, 0.3364], ["O", "2i", 0.3696, 0.4319, 0.3606], ["O", "2i", 0.3817, 0.8982, 0.7174]], "relaxed_in": "r²SCAN+rVV10", "starting_structure": "a calculated one from the Materials Project"}, "values": {"net_doping_per_cm3": [1e+18, 1e+19, 1e+20, 1e+21], "seebeck_coefficient_microvolt_per_K": {"300 K": [-410, -219, -71, null], "600 K": [-500, -304, -129, null], "900 K": [-554, -357, -172, null]}, "seebeck_coefficient_with_scattering_by_density_of_states_microvolt_per_K": {"300 K": [-361, -176, -47, null], "600 K": [-452, -258, -93, null], "900 K": [-505, -308, -130, null]}, "seebeck_coefficient_by_axis_microvolt_per_K": {"best conducting": {"300 K": [-410, -219, -71, null], "600 K": [-500, -304, -128, null], "900 K": [-553, -356, -171, null]}, "second": {"300 K": [-410, -219, -72, null], "600 K": [-500, -304, -129, null], "900 K": [-554, -356, -172, null]}, "third": {"300 K": [-410, -218, -71, null], "600 K": [-500, -304, -129, null], "900 K": [-554, -357, -172, null]}}, "conductivity_over_relaxation_time_1e18_per_ohm_m_s": {"300 K": [0.053, 0.53, 5.1, null], "600 K": [0.052, 0.52, 5.1, null], "900 K": [0.051, 0.51, 5.0, null]}, "conductivity_over_relaxation_time_by_axis_1e18_per_ohm_m_s": {"best conducting": {"300 K": [0.056, 0.56, 5.5, null], "600 K": [0.055, 0.55, 5.4, null], "900 K": [0.054, 0.54, 5.3, null]}, "second": {"300 K": [0.053, 0.53, 5.1, null], "600 K": [0.052, 0.52, 5.1, null], "900 K": [0.051, 0.51, 5.0, null]}, "third": {"300 K": [0.05, 0.5, 4.8, null], "600 K": [0.049, 0.49, 4.8, null], "900 K": [0.048, 0.48, 4.7, null]}}, "fermi_level_above_the_conduction_band_bottom_eV": {"300 K": [-0.06, 0.01, 0.14, null], "600 K": [-0.17, -0.05, 0.13, null], "900 K": [-0.31, -0.12, 0.1, null]}, "conductivity_mass_in_electron_masses": {"300 K": [0.53, 0.53, 0.55, null], "600 K": [0.54, 0.54, 0.55, null], "900 K": [0.55, 0.55, 0.56, null]}, "seebeck_mass_in_electron_masses": {"300 K": [0.52, 0.52, 0.53, null], "600 K": [0.53, 0.53, 0.53, null], "900 K": [0.53, 0.53, 0.54, null]}, "highest_power_factor_over_relaxation_time_1e10_W_per_m_K2_s": {"300 K": 3.0, "600 K": 8.4, "900 K": 15}, "doping_at_that_power_factor_per_cm3": {"300 K": 3e+19, "600 K": 1e+20, "900 K": 2e+20}, "seebeck_coefficient_at_that_power_factor_microvolt_per_K": {"300 K": -130, "600 K": -131, "900 K": -132}, "gap_of_these_bands_eV": 6.64}, "ground_state": {"method": "r²SCAN+rVV10", "program": "dft", "energy_above_hull_meV_per_atom": 0, "magnetic_order": "none"}, "notes_on_the_results": {"notes": ["The bands have a gap of 6.64 eV, against a gap of 6.64 eV without spin–orbit coupling. Without spin–orbit coupling the ground state has a narrower gap, of 6.52 eV, but these bands' own was kept.", "Within 0.3 eV of their bottom, the conduction bands have minima at Γ (one valley).", "A null Seebeck coefficient at one doping is where the Fermi level would lie over 0.5 eV beyond the gap, which wasn't calculated."]}, "run_times": {"this_property": ["r²SCAN single point (24 atoms, 40 k-points): 15 s on 4 vCPUs (AMD EPYC).", "r²SCAN single point (24 atoms, 168 k-points): 13 s on 16 vCPUs (AMD EPYC).", "r²SCAN single point with band energies, 3 runs (24 atoms, 40 k-points): from 6 s (bands at 15 k-points) to 11 s (bands at 155 k-points) on 16 vCPUs (AMD EPYC), summing to 27 s.", "r²SCAN+SOC single point with band energies, 3 runs (24 atoms, 40 k-points): from 25 s (bands at 32 k-points) to 1.9 min (bands at 307 k-points) on 16 vCPUs (AMD EPYC), summing to 3.0 min.", "BoltzTraP2, band interpolation and Boltzmann transport (24 atoms, 12 bands, 384 irreducible k-points): 6 s on 4 vCPUs (Intel Xeon).", "BoltzTraP2, band interpolation and search for valleys (24 atoms, 12 bands, 384 irreducible k-points): 6 s on 4 vCPUs (AMD EPYC).", "Together these used 60 vCPU-minutes."]}}